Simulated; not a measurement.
{"formula": "Lu2Ti2O7", "space_group": "Fd-3m", "property": "core-level shift in X-ray photoemission", "of": {"line": "O 1s", "reference": "IrO₂, in space group 136"}, "method": {"name": "r²SCAN without spin–orbit coupling, with a core electron taken out of one atom in a supercell of 88 atoms, and the valence electrons relaxed (ΔSCF). Our own script subtracts the reference crystal's result", "program": "VASP 6.6.1, with our DFT code and pydefect 0.10.1 for a charged supercell's images", "known_error": "In our tests on 16 lines of oxides with a gap, 11 shifts were 0.4 to 1.5 eV above the measured ones, by 1.1 on average, and the others, which were Ti's and those of the narrow-gap Bi₂O₂Se, were up to 0.8 below them."}, "notes": ["The hole leaves the supercell charged. The screening part includes a correction of +0.37 eV for its periodic images, with the electrons' permittivity of 5.5 that our DFT code gives in r²SCAN.", "Counted from the valence band's top, as the known error's measurements of such crystals are too, a shift tells as much of that top as of the atom's charge. Counted from the Fermi level, as most spectra are, the line would lie higher by up to that top's real distance from the conduction band. The top is r²SCAN's, whose error differs between kinds of state, so a small shift between two crystals with unlike tops may be the functional's.", "The f states of Lu are treated as ordinary bands, without spin–orbit coupling or a correction for their correlation. If they lie at the valence band's top, the energy, which is counted from there, is less sure than usual.", "The sites of O are numbered as the structure lists them, and a value without a site is the mean over its atoms.", "A positive shift is a higher binding energy than the reference's. The initial-state part is from the level's depth in the ground state, and the screening part is positive where the hole is screened less well than in the reference. Satellites, vibrations and surfaces are left out.", "The level's depth is from the crystal's own cell, and the screening part from two runs of the supercell with the same settings, with the hole and without. There the hole's atom is a species of its own, and the others may have softer PAW files.", "The reference was calculated at its measured structure.", "The remaining notes are on the crystal's structure and ground state.", "A real form can lie above another if it is made at high pressure or temperature. DFT can also misrank two forms, as r²SCAN puts rutile above anatase, and hcp Co above bcc.", "In a wide-gap oxide of Ti, V, Nb, Ta, Mo or W, the gap in r²SCAN is typically 0 to 15% below the measured edge of absorption, by our tests."], "structure": {"origin_choice": 2, "cell": {"a": 9.999}, "sites": [["Lu", "16c", 0, 0, 0], ["Ti", "16d", 0.5, 0.5, 0.5], ["O", "8a", 0.125, 0.125, 0.125], ["O", "48f", 0.4179, 0.125, 0.125]], "relaxed_in": "r²SCAN", "starting_structure": "a calculated one from the Materials Project"}, "values": {"binding_energy_from_the_valence_band_top_eV": 527.86, "binding_energy_shift_eV": -2.14, "initial_state_part_eV": -3.43, "screening_part_eV": 1.29, "binding_energy_from_the_valence_band_top_by_site_eV": {"O1": 528.49, "O2": 527.76}, "binding_energy_shift_by_site_eV": {"O1": -1.51, "O2": -2.24}, "initial_state_part_by_site_eV": {"O1": -3.22, "O2": -3.47}, "screening_part_by_site_eV": {"O1": 1.71, "O2": 1.22}, "counted_from": "the valence band's top", "reference_counted_from": "the Fermi level"}, "ground_state": {"method": "r²SCAN", "program": "our DFT code", "energy_above_hull_meV_per_atom": 19, "magnetic_order": "none"}, "notes_on_the_results": {"notes": ["The remaining notes are on the crystal's structure and ground state.", "The crystal lies 19 meV per atom above another structure of this formula, one built by analogy with a form of Tb₂Ti₂O₇, in space group P2_1."]}, "run_times": {"this_property": ["Our DFT code, r²SCAN DFPT permittivity and Born charges with their ground state (22 atoms, 4×4×4 k-mesh, 4×4×4 k-mesh for the density and further k-points of its own for the field's response): 15 s on 16 vCPUs (AMD EPYC).", "pydefect, image-charge correction: 2 s on 4 vCPUs (AMD EPYC).", "Its runs, timed or not, include those on its reference."]}}